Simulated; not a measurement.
{"formula": "ZnMnSnO4", "space_group": "P4_122", "property": "band gap and magnetic moments under pressure", "method": {"name": "r²SCAN+U (U = 1.7 eV on Mn), from cells of slightly less and more volume with the shape and atoms relaxed, at 0 K", "program": "dft", "known_error": "In our tests of r²SCAN on nine mostly stiff crystals without moments, the gap's dE/d ln V was on average 1.0 eV from the measured one and its dE/dP 7 meV per GPa, though a soft crystal's error per GPa can be many times that, and those tests say nothing of a magnet's slopes."}, "notes": ["The slopes leave out spin–orbit coupling, which can change them.", "The remaining notes are on the crystal's structure and ground state.", "In our tests on oxides of divalent Mn or Ni, the gap in r²SCAN with a U was mostly too narrow, by up to 1.8 eV.", "r²SCAN+U can choose the wrong magnetic order, or give one to a crystal that really has none."], "caution": "The crystal's structure or ground state is in some doubt; see the notes after the results.", "values": {"gap_slope_with_pressure_meV_per_GPa": 11.3, "gap_slope_with_log_volume_eV": -1.75, "least_direct_gap_slope_with_log_volume_eV": -1.6, "log_moment_slope_with_log_volume": 0.1, "hydrostatic_bulk_modulus_GPa": 154}, "structure": {"cell": {"a": 6.223, "c": 8.7}, "sites": [["Zn", "4c", 0.2573, 0.2573, 0.375], ["Mn", "4a", 0, 0.2263, 0], ["Sn", "4b", 0.5, 0.2362, 0], ["O", "8d", 0.0098, 0.2628, 0.7494], ["O", "8d", 0.262, 0.4779, 0.9884]], "relaxed_in": "r²SCAN+U (U = 1.7 eV on Mn)", "starting_structure": "a calculated one from the Open Quantum Materials Database"}, "ground_state": {"method": "r²SCAN+U", "program": "dft", "energy_above_hull_meV_per_atom": 11, "band_gap_eV": 0.94, "band_gap_with_spin_orbit_eV": 0.94, "magnetic_order": "antiferromagnetic"}, "notes_on_the_results": {"notes": ["With 2% less and more volume (steps of 0.02 in ln V), and the shape and atoms relaxed, in the same magnetic order, the pressure changes by +3.22 and −2.95 GPa, which is a bulk modulus of 154 GPa. Each 1% of volume changes a by 0.30% and c by 0.39%.", "The r²SCAN+U gap changes by +35 meV when squeezed and by −35 meV when stretched, so dE/d ln V is −1.75 eV and dE/dP is 11.3 meV per GPa.", "The least direct gap changes by +32 meV when squeezed and by −32 meV when stretched, so its dE/d ln V is −1.60 eV and its dE/dP is 10.4 meV per GPa.", "The integral of the spin density's size, which is 0.69 μB per atom, changes by −0.20% when squeezed and by +0.19% when stretched, so d ln m/d ln V is 0.10.", "The remaining notes are on the crystal's structure and ground state.", "The crystal lies 11 meV per atom above another structure of this formula, one from OQMD in space group P4_122 too but with its atoms arranged differently."]}, "run_times": {"this_property": ["r²SCAN+U relaxation in a fixed cell, 5 runs (56 atoms, 54 k-points, spin-polarised): from 41 s (1 step) to 2.0 min (4 steps) on 16 vCPUs (AMD EPYC), summing to 6.5 min.", "r²SCAN+U single point with band energies, 3 runs (56 atoms, 54 k-points, bands at 27 k-points, spin-polarised): 76 to 88 s each on 16 vCPUs (AMD EPYC), summing to 4.2 min.", "Together these used 2.8 vCPU-hours."]}}